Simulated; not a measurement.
{"formula": "Hf2GaSb3", "space_group": "P-4m2", "property": "surface energy and work function", "of": {"face": "(1 0 0)", "termination": "half a plane of HfGaSb, with HfSb2 at 1.95 Å beneath it as cut"}, "method": {"name": "r²SCAN on a slab", "program": "dft", "known_error": "In our r²SCAN tests, work functions were 0.2 eV too low on average and up to 0.7 (37 faces of 16 crystals), and five elements' mean surface energies within 21% of measurement; compounds' are untested."}, "notes": ["The surface stress is rough: in our test on one face of a metal, it went from 0.8 to 1.9 N/m with the mesh and the thickness.", "The cut leaves half of one plane on each side, and a face that ends in a whole plane can have very different values.", "The cut breaks 14.7 Hf–Sb (2.97 to 2.99 Å), 5.9 Ga–Sb (2.76 Å) and 5.9 Hf–Ga (2.99 Å) bonds per nm², for the two new faces together.", "The slab is bare and stoichiometric. A learned potential (PET-OMat) chose its cut and starting positions, from which r²SCAN relaxed it. A reconstruction may have been missed, and no other thickness was tried.", "The values leave out spin–orbit coupling."], "caution": "Some of these results are doubtful; see the notes after them.", "values": {"surface_energy_J_per_m2": 1.25, "work_function_eV": 4.48, "tensile_surface_stress_averaged_over_directions_N_per_m": 0.5, "outer_atoms_move_out_from_slab_middle_A": {"Hf": -0.44, "Ga": -0.1, "Sb": 0.25}}, "structure": {"cell": {"a": 3.908, "c": 8.686}, "sites": [["Hf", "2g", 0, 0.5, 0.2605], ["Ga", "1a", 0, 0, 0], ["Sb", "1b", 0.5, 0.5, 0], ["Sb", "2g", 0, 0.5, 0.6151]], "relaxed_in": "r²SCAN", "starting_structure": "a calculated one from the Materials Project", "slab": {"atoms": 48, "thickness_A": 15.6, "surface_cell": {"a": 7.82, "b": 8.69, "gamma": 90.0}}}, "ground_state": {"method": "r²SCAN", "program": "dft", "energy_above_hull_meV_per_atom": 0, "magnetic_order": "none"}, "notes_on_the_results": {"notes": ["Relaxing forms new Ga–Sb bonds of 2.97 Å in place of severed ones.", "It moves Ga atoms by up to 1.1 Å, so the values are of a face that has rearranged, and may no longer end as it was cut.", "Another cut of this face gives 1.27 J/m², as the mean of its two sides.", "Another cut of this face gives 1.2 J/m²."]}, "run_times": {"this_property": ["The learned potential PET-OMat, first guess at the structure, which DFT may not use (6 atoms): 6 s on 4 vCPUs (AMD EPYC).", "The learned potential PET-OMat, screening and relaxations of candidate slabs, 3 runs (at most 112 atoms): from 33 s (1 face) to 2.1 min (12 faces) on 16 vCPUs, summing to 3.2 min.", "r²SCAN relaxation in a fixed cell, 6 runs (cell with vacuum): from 18 s (12 atoms, 100 k-points, 5 steps) to 3.1 min (48 atoms, 25 k-points, 7 steps) on 16 vCPUs (AMD EPYC), summing to 11 min.", "r²SCAN single point, 4 runs: from 26 s (6 atoms, 1,568 k-points) to 84 s (6 atoms, 1,596 k-points) on 4 vCPUs (AMD EPYC), summing to 3.8 min.", "r²SCAN single point, 8 runs: from 29 s (12 atoms, 833 k-points) to 2.6 min (48 atoms, 56 k-points, cell with vacuum) on 16 vCPUs (AMD EPYC), summing to 11 min.", "Together these used 6.8 vCPU-hours.", "These runs were for 6 cuts of its faces together."]}}